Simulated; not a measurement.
{"reaction": "[In(H₂O)₆]³⁺ + C₂H₂O₂S²⁻ ⇌ [In(C₂H₂O₂S)(H₂O)₄]⁺ + 2 H₂O", "what": "Binding of C₂H₂O₂S²⁻, to give In(III) with 1 × thioglycolate, at a net charge of +1", "ligand": {"name": "thioglycolate", "as_a_neutral_molecule": "C₂H₄O₂S", "SMILES_without_its_movable_protons,_and_with_its_donors_numbered": "[S-:1]CC([O-:2])=[O:3]"}, "about": "An equilibrium in water at 25 °C and infinite dilution, of the sort that decides what wet etches, cleans and polishes dissolve and keep in solution. A complex here has one central atom, and is given in its lowest form found, with whatever number of bound waters that has. Ions and ligands are crossed to fill series, so many of these species would really precipitate, polymerise or react further, or form too slowly to be seen, and none of that is considered.", "series": ["Binding of C₂H₂O₂S²⁻, to give M(III) with 1 × thioglycolate, at a net charge of +1", "Binding of L, with a charge of −2, to give In(III) with 1 × L, at a net charge of +1", "Binding of C₂H₂O₂S²⁻, to give In(III) with n × thioglycolate, at a net charge of +3 − 2n"], "method": {"solvent": "There are two models of the water, both inside a continuum. The fuller one gives each solute 12 explicit outer waters, beyond any that are bound to its centre. The other has no outer waters. The continuum has no hydrogen bonds, and hydrates small or highly charged ions too weakly, so without outer waters a reaction that neutralises charge is often too favourable by many powers of ten.", "structures": "The learned potential OrbMol-v2, with a cheap continuum and corrections from DFT, searched the number of bound waters, the donors, the protons' places, the shape and the conformation. The lowest forms were then relaxed in B3LYP-D4 by PySCF, in C-PCM water with SMD's radii, with def2-SVP on H to F, def2-TZVP on heavier atoms (less the main groups' f functions), and diffuse functions on N, chalcogens and halogens. They were ranked by their free energy in ωB97M-V, the main method, less 8 kJ/mol for each bound water, which is our estimate of its gain from outer waters. The lowest was given outer waters, as were any close second and any likely form with one or two more bound waters, which may last only among outer ones. The lowest of those was then taken, by that method and the potential's vibrations, or by DFT's own where those were in doubt. It's used in every method. The model with no outer waters uses the form from which that cluster was begun, which needn't be its own lowest. Except under its clusters, a species is described below as it is with no outer waters.", "outer_waters": "The learned potential searched about 250 arrangements of the outer waters on that form, and B3LYP-D4 relaxed the whole of the likeliest cluster in which the solute keeps its protons and ligands. Its vibrations are from one-sided differences of DFT's forces, less the potential's estimate of their anharmonic error. A solute X has the chemical potential of X(H₂O)₁₂, less that of (H₂O)₁₂ at a twelfth of the liquid's concentration. One minimum so stands for the liquid's many arrangements. Bound waters may come off as it relaxes, which leaves more than 12 outer ones, and those further ones are subtracted at water's own chemical potential. The solute's conformation isn't searched again among the waters, so it may keep an inner hydrogen bond that they would really open. A free ligand, or an ion with only water's ligands, usually has the mean of two or three independent searches. Any CCSD(T) value with outer waters is ωB97M-V's, plus what CCSD(T) changes in the reaction without them, in which each proton is for this counted as H₃O⁺ less H₂O. There is none if a species has another form among the waters.", "free_energies": "All methods share the terms for nuclear motion: a rigid rotor with B3LYP-D4's unscaled harmonic vibrations, from differences of its forces, with Grimme's free-rotor entropy for modes under about 100 cm⁻¹. Small imaginary wavenumbers, which waters' nearly free turns often give, count as real. The terms include the spin's multiplicity and the symmetry number, which for a complex and its clusters is that of its donors on the nearest ideal polyhedron, halved if it's chiral and its ligand isn't. A linear complex has the whole molecule's, if that is larger. Other forms, conformers and orbital degeneracy aren't counted. Solutes are at 1 mol/L, and water is the pure liquid.", "energies": "Final energies are single points by PySCF, in the def2-TZVPD basis with density fitting, in SMD's continuum of water at 25 °C, with SMD18's radii for Br and I and at least 2 Å for each metal. Elements past Kr have def2's scalar-relativistic core potentials, and there is no other relativity, no spin–orbit coupling and no counterpoise correction. The second continuum is C-PCM, with 1.2 times the van der Waals radii (1.32 Å for H, and at least 2.4 Å for metals) and no surface tensions. The values in a vacuum are on the same structures. There most ions with two or more negative charges don't bind their last electrons, which only the basis holds in. CCSD(T) is a composite estimate of its basis limit in a vacuum, with ωB97M-V's solvation energy added: Hartree–Fock in quadruple zeta, MP2's correlation extrapolated from triple and quadruple zeta (both by PySCF), and Psi4's DLPNO-CCSD(T) less its local MP2 in triple zeta, with its normal cut-offs, but for a tight one on pairs and looser ones on triples. The bases are jun-cc-pV(n+d)Z for H, B to F and Al to Cl, cc-pwCVnZ for the d block, and aug-cc-pwCVnZ less its highest diffuse shell for the heavier p block, with core potentials from Cu on. The d block's outer cores and the heavier p block's d shells are correlated, and other cores are frozen. On 14 small reactions of ours, the local approximation was 0.014 eV (0.6% of their mean size) from canonical CCSD(T) on average, and at most 0.04 eV (3%), and bound every complex a little too weakly.", "water": "With outer waters, a water molecule's chemical potential is the step from (H₂O)₁₂ to (H₂O)₁₃, by the means of about 16 searches of each. Without them, it's that of one molecule in the continuum, at 55.34 mol/L.", "properties": "Charges, spins and Wiberg's bond orders are of ωB97M-V's orbitals in SMD, in intrinsic atomic orbitals that are built on the free atoms' Hartree–Fock orbitals. The frontier levels are that calculation's too, where the lowest empty one is often a diffuse state, and the dipole is about the centre of mass.", "tests": "Of 464 species that were searched again with twice the starts, 13 came out over 14 kJ/mol lower with outer waters, which is 2.5 powers of ten in a constant, and 13 as much higher. The largest fall was 25 kJ/mol. Of 925 searches of outer waters on ions that had several, 1 ended over 25 kJ/mol above their middle one, or the lower of two. Such a stray is left out, but wouldn't be noticed in a complex with a ligand, which nearly always has only one. In 189 reactions with no outer waters, ωB97M-V/def2-QZVPPD was 2.9 kJ/mol from the main method on average (4.2% of their free energies' mean size). In 189 reactions with no outer waters, ωB97M-V by Psi4 was 0.9 kJ/mol from the main method on average (1.3% of their free energies' mean size).", "runs": "The runs below include those on rival forms, whose warnings needn't apply to the forms that are used."}, "results": [{"model": "with 12 outer waters", "equation": "[In(H₂O)₆]³⁺ + C₂H₂O₂S²⁻ ⇌ [In(C₂H₂O₂S)(H₂O)₄]⁺ + 2 H₂O", "known_error": "Against 553 binding constants that were measured, or follow from measured constants, ωB97M-V's values with 12 outer waters were 2.5 powers of ten off on average (50% of their mean size), with a mean error of +1.8. The other methods' average misses were: PBE0-D3(BJ) 3.3, r²SCAN-D4 2.9, CCSD(T) 2.5 (on 131). Between like-charged cases that differ only in the ion or the ligand, the 2741 changes were off by 67% of their measured mean size, and 92% of the 1754 of a power of ten or more had the right sign. Within one oxidation state, the 2708 changes were off by 67% of their measured mean size, and 92% of the 1736 of a power of ten or more had the right sign. The check of ωB97M-V, whose marks were 2 powers of ten, 50% and 85%, was missed. For the 172 with a ligand that we class, like this one, as binding by two donors, the mean error was +2.3, with a standard deviation of 1.8. For the 22 with this case's charges, the mean error was +1.6, with a standard deviation of 1.7. For the 17 with this ion, the mean error was +0.4, with a standard deviation of 2.4. For the 3 with this ligand, the mean error was +0.9.", "scatter": "Independent searches of one solute's outer waters scatter by about 6 kJ/mol, which here is a standard deviation of about 1.4 in the value.", "log₁₀ K of binding": {"ωB97M-V": 16.6, "PBE0-D3(BJ)": 18.1, "r²SCAN-D4": 16.5, "CCSD(T)": 19.0}, "agreement": "The 4 methods agree in sign, and span 2.5, or 15% of ωB97M-V's value. They share the structures and the model of the water, whose errors aren't in that spread."}, {"model": "with no outer waters", "equation": "[In(H₂O)₆]³⁺ + C₂H₂O₂S²⁻ ⇌ [In(C₂H₂O₂S)(H₂O)₄]⁺ + 2 H₂O", "known_error": "Against 553 binding constants that were measured, or follow from measured constants, ωB97M-V's values with no outer waters were 9.3 powers of ten off on average (185% of their mean size), with a mean error of +9.3. The other methods' average misses were: PBE0-D3(BJ) 10.0, r²SCAN-D4 10.1, LC-ωPBE-D3(BJ) 10.4, CCSD(T) 9.1 (on 188). Between like-charged cases that differ only in the ion or the ligand, the 2741 changes were off by 121% of their measured mean size, and 93% of the 1754 of a power of ten or more had the right sign. Within one oxidation state, the 2708 changes were off by 120% of their measured mean size, and 93% of the 1736 of a power of ten or more had the right sign. The check of ωB97M-V, whose marks were 2 powers of ten, 50% and 85%, was missed. For the 172 with a ligand that we class, like this one, as binding by two donors, the mean error was +9.8, with a standard deviation of 4.6. For the 22 with this case's charges, the mean error was +14.4, with a standard deviation of 6.3. For the 17 with this ion, the mean error was +11.2, with a standard deviation of 5.1. For the 3 with this ligand, the mean error was +14.3.", "log₁₀ K of binding": {"ωB97M-V": 36.4, "PBE0-D3(BJ)": 38.3, "r²SCAN-D4": 37.7, "LC-ωPBE-D3(BJ)": 37.9, "CCSD(T)": 38.7}, "agreement": "The 5 methods agree in sign, and span 2.3, or 6% of ωB97M-V's value. They share the structures and the model of the water, whose errors aren't in that spread.", "in_another_continuum": {"ωB97M-V in C-PCM": 46.4}}], "free_energy's_parts_kJ_per_mol": {"ωB97M-V energy in a vacuum": -2491.2, "ωB97M-V SMD solvation": 2302.3, "B3LYP-D4 nuclear motion, with spin and symmetry": -18.7, "total with no outer waters": -207.6, "ωB97M-V change to the model with outer waters": 112.9, "total with 12 outer waters": -94.7}, "species": [{"species": "[In(H₂O)₆]³⁺", "spin": "singlet", "coordination_number": 6, "shape": "octahedral", "bonds_to_the_centre": [{"donor": "H₂O", "B3LYP-D4_lengths_Å": [2.191, 2.192, 2.193, 2.193, 2.197, 2.199], "ωB97M-V_bond_orders": [0.33, 0.33, 0.33, 0.33, 0.33, 0.33]}], "ωB97M-V_charges_e": {"In": 1.79, "H₂O, on average": 0.2}, "most_positive_proton": {"on": "O", "ωB97M-V_charge_e": 0.451, "B3LYP-D4_bond_length_Å": 0.974}, "ωB97M-V_levels_eV": {"highest filled": -13.05, "lowest empty": -0.287}, "ωB97M-V_dipole_D": 6.04, "ωB97M-V_SMD_solvation_energy_kJ_per_mol": -1974.4, "CCSD_T1_diagnostic": 0.0109, "B3LYP-D4_zero_point_energy_kJ_per_mol": 389.9, "symmetry_number": 24, "searched": {"relaxations by the learned potential": 264, "constitutions ranked by DFT": 9, "forms that DFT began to relax": 6}, "other_forms": [{"form": "[In(H₂O)₇]³⁺", "spin": "singlet", "shape": "capped trigonal prismatic", "donors": {"H₂O": 7}, "free_energy_above_it_with_no_outer_waters_kJ_per_mol": {"ωB97M-V": 15.3, "PBE0-D3(BJ)": 21.7, "r²SCAN-D4": 11.4, "LC-ωPBE-D3(BJ)": 23.9}}, {"form": "[In(H₂O)₈]³⁺", "spin": "singlet", "shape": "square antiprismatic", "donors": {"H₂O": 8}, "free_energy_above_it_with_no_outer_waters_kJ_per_mol": {"ωB97M-V": 23.5, "PBE0-D3(BJ)": 35.5, "r²SCAN-D4": 18.6, "LC-ωPBE-D3(BJ)": 40.1}}], "forms_compared_with_outer_waters": {"about": "Each is from its own search, and as DFT left it. Their free energies are by ωB97M-V and the learned potential's vibrations, and are unsure by about 10 kJ/mol. ", "forms": [{"form": "[In(H₂O)₆]³⁺", "spin": "singlet", "shape": "octahedral", "donors": {"H₂O": 6}, "free_energy_kJ_per_mol": 0}, {"form": "[In(H₂O)₈]³⁺", "spin": "singlet", "shape": "dodecahedral", "donors": {"H₂O": 8}}]}, "its_clusters_with_outer_waters": [{"hydrogen_bonds_given_to_the_outer_waters": 12, "hydrogen_bonds_taken_from_them": 3, "ωB97M-V_charge_on_them_e": 0.91, "B3LYP-D4_bonds_to_the_centre_Å": {"H₂O": [2.196, 2.199, 2.2, 2.203, 2.204, 2.215]}, "ωB97M-V_chemical_potential_less_that_with_no_outer_waters_kJ_per_mol": -68.6}, {"hydrogen_bonds_given_to_the_outer_waters": 12, "hydrogen_bonds_taken_from_them": 2, "ωB97M-V_charge_on_them_e": 0.98, "B3LYP-D4_bonds_to_the_centre_Å": {"H₂O": [2.168, 2.185, 2.198, 2.198, 2.219, 2.233]}, "ωB97M-V_chemical_potential_less_that_with_no_outer_waters_kJ_per_mol": -74.7}]}, {"species": "C₂H₂O₂S²⁻", "spin": "singlet", "ωB97M-V_most_negative_donor's_charge_e": -0.82, "ωB97M-V_levels_eV": {"highest filled": -6.967, "lowest empty": 1.146}, "ωB97M-V_dipole_D": 4.04, "ωB97M-V_SMD_solvation_energy_kJ_per_mol": -879.8, "CCSD_T1_diagnostic": 0.0166, "B3LYP-D4_zero_point_energy_kJ_per_mol": 104.7, "symmetry_number": 1, "searched": {"relaxations by the learned potential": 132, "constitutions ranked by DFT": 1, "forms that DFT began to relax": 2}, "its_clusters_with_outer_waters": [{"hydrogen_bonds_given_to_the_outer_waters": 0, "hydrogen_bonds_taken_from_them": 9, "ωB97M-V_charge_on_them_e": -0.71, "ωB97M-V_chemical_potential_less_that_with_no_outer_waters_kJ_per_mol": -62.3}, {"hydrogen_bonds_given_to_the_outer_waters": 0, "hydrogen_bonds_taken_from_them": 9, "ωB97M-V_charge_on_them_e": -0.73, "ωB97M-V_chemical_potential_less_that_with_no_outer_waters_kJ_per_mol": -64.8}, {"hydrogen_bonds_given_to_the_outer_waters": 0, "hydrogen_bonds_taken_from_them": 8, "ωB97M-V_charge_on_them_e": -0.7, "ωB97M-V_chemical_potential_less_that_with_no_outer_waters_kJ_per_mol": -62.7}]}, {"species": "[In(C₂H₂O₂S)(H₂O)₄]⁺", "spin": "singlet", "coordination_number": 6, "shape": "distorted octahedral", "opposite_each_other": ["H₂O and H₂O", "H₂O and carboxyl O of C₂H₂O₂S", "H₂O and thiol S of C₂H₂O₂S"], "bonds_to_the_centre": [{"donor": "carboxyl O of C₂H₂O₂S", "B3LYP-D4_lengths_Å": [2.175], "ωB97M-V_bond_orders": [0.37]}, {"donor": "thiol S of C₂H₂O₂S", "B3LYP-D4_lengths_Å": [2.436], "ωB97M-V_bond_orders": [0.83]}, {"donor": "H₂O", "B3LYP-D4_lengths_Å": [2.24, 2.263, 2.288, 2.293], "ωB97M-V_bond_orders": [0.28, 0.28, 0.27, 0.26]}], "ωB97M-V_charges_e": {"In": 1.44, "C₂H₂O₂S": -1.12, "H₂O, on average": 0.17}, "most_positive_proton": {"on": "O", "ωB97M-V_charge_e": 0.443, "B3LYP-D4_bond_length_Å": 0.973}, "ωB97M-V_levels_eV": {"highest filled": -8.842, "lowest empty": 0.059}, "ωB97M-V_dipole_D": 23.92, "ωB97M-V_SMD_solvation_energy_kJ_per_mol": -490.3, "CCSD_T1_diagnostic": 0.0146, "B3LYP-D4_zero_point_energy_kJ_per_mol": 367.7, "symmetry_number": 1, "searched": {"relaxations by the learned potential": 176, "constitutions ranked by DFT": 32, "forms that DFT began to relax": 9}, "other_forms": [{"form": "[In(C₂H₂O₂S)(H₂O)₅]⁺", "spin": "singlet", "shape": "pentagonal bipyramidal", "donors": {"thiol S of C₂H₂O₂S": 1, "carboxyl O of C₂H₂O₂S": 1, "H₂O": 5}, "free_energy_above_it_with_no_outer_waters_kJ_per_mol": {"ωB97M-V": 20.5, "PBE0-D3(BJ)": 26.5, "r²SCAN-D4": 18.9, "LC-ωPBE-D3(BJ)": 27.9}}], "B3LYP-D4_harmonic_wavenumbers_cm⁻¹": "27i 26 41 73 77 86 95 102 108 116 130 132 142 156 205 259 278 306 316 351 384 433 442 448 477 486 556 612 622 628 651 697 772 899 931 1181 1247 1355 1393 1573 1576 1577 1580 1619 3067 3125 3723 3726 3728 3731 3799 3802 3804 3808", "B3LYP-D4_atoms_Å": "In 0.000 0.000 0.000; S 0.493 0.513 -2.330; C 0.891 2.280 -2.024; C 0.734 2.862 -0.612; O 0.961 4.076 -0.480; O 0.393 2.107 0.372; H 0.264 2.894 -2.687; H 1.938 2.458 -2.315; O 2.053 -0.677 0.751; O -0.531 -2.199 0.078; O -0.449 -0.058 2.194; O -2.272 0.308 -0.012; H 2.632 -1.066 0.073; H 2.042 -1.312 1.488; H 0.173 -2.788 -0.247; H -1.328 -2.430 -0.431; H 0.057 0.588 2.717; H -0.299 -0.922 2.616; H -2.713 0.070 -0.845; H -2.757 -0.161 0.688", "forms_compared_with_outer_waters": {"about": "Each is from its own search, and as DFT left it. Their free energies are by ωB97M-V and the learned potential's vibrations, and are unsure by about 10 kJ/mol. ", "forms": [{"form": "[In(C₂H₂O₂S)(H₂O)₄]⁺", "spin": "singlet", "shape": "octahedral", "donors": {"thiol S of C₂H₂O₂S": 1, "carboxyl O of C₂H₂O₂S": 1, "H₂O": 4}, "free_energy_kJ_per_mol": 0}, {"form": "[In(C₂H₂O₂S)(H₂O)₅]⁺", "spin": "singlet", "shape": "capped trigonal prismatic", "donors": {"thiol S of C₂H₂O₂S": 1, "carboxyl O of C₂H₂O₂S": 1, "H₂O": 5}, "free_energy_kJ_per_mol": 21}]}, "its_clusters_with_outer_waters": [{"hydrogen_bonds_given_to_the_outer_waters": 8, "hydrogen_bonds_taken_from_them": 3, "ωB97M-V_charge_on_them_e": 0.49, "B3LYP-D4_bonds_to_the_centre_Å": {"carboxyl O of C₂H₂O₂S": [2.197], "thiol S of C₂H₂O₂S": [2.505], "H₂O": [2.176, 2.209, 2.254, 2.269]}, "ωB97M-V_chemical_potential_less_that_with_no_outer_waters_kJ_per_mol": -40.1}], "the_first_cluster's_B3LYP-D4_atoms_Å": "In 0.000 0.000 0.000; S 0.568 1.087 -2.184; C 0.788 2.760 -1.469; C 1.035 2.864 0.040; O 1.326 3.992 0.494; O 0.911 1.838 0.787; H -0.109 3.362 -1.680; H 1.633 3.248 -1.976; O 1.862 -1.257 0.177; O -1.195 -1.767 -0.576; O -0.108 -0.508 2.113; O -2.010 1.045 0.132; H 2.424 -1.238 -0.634; H 1.676 -2.212 0.388; H -0.740 -2.483 -1.109; H -2.017 -1.491 -1.054; H -0.399 0.191 2.770; H -0.433 -1.414 2.369; H -2.697 0.554 -0.375; H -2.420 1.356 0.982; O -0.817 1.431 3.770; H -0.319 2.251 3.557; H -1.719 1.612 3.420; O -1.479 -5.752 -2.858; H -1.581 -6.500 -2.248; H -2.387 -5.468 -3.048; O -0.702 -3.062 2.607; H -1.591 -3.330 2.329; H -0.095 -3.432 1.922; O 1.995 -2.997 -3.561; H 2.443 -2.218 -3.156; H 1.650 -2.678 -4.408; O 0.065 -3.741 -1.793; H -0.490 -4.458 -2.183; H 0.740 -3.488 -2.475; O -3.101 2.074 2.368; H -4.043 1.960 2.565; H -2.929 3.054 2.342; O 3.120 -0.863 -2.213; H 4.042 -0.576 -2.305; H 2.567 -0.062 -2.361; O 0.296 3.947 3.043; H 0.779 4.524 3.653; H 0.786 3.990 2.182; O -2.351 0.949 -3.651; H -1.472 1.095 -3.234; H -2.751 1.831 -3.702; O 1.125 -3.801 0.675; H 0.758 -3.956 -0.235; H 1.788 -4.491 0.826; O -2.290 4.642 2.394; H -2.265 5.069 1.524; H -1.344 4.472 2.625; O -3.358 -0.551 -1.633; H -4.271 -0.854 -1.744; H -3.120 -0.033 -2.445"}], "run_times": ["a search by a learned potential (OrbMol-v2, with a cheap continuum), with single points by B3LYP-D4 in C-PCM water in PySCF, 3 runs (3 to 25 atoms): 18 to 179 s each on 8 vCPUs (AMD EPYC).", "relaxation of the likeliest forms by B3LYP-D4 in C-PCM water, in PySCF, 3 runs (19 to 26 atoms): 99 to 932 s each on 8 vCPUs (AMD EPYC, Intel Xeon).", "a search by a learned potential (OrbMol-v2, with a cheap continuum), with single points and forces by B3LYP-D4 in C-PCM water in PySCF, 2 runs (25 to 26 atoms): 411 to 741 s each on 8 vCPUs (AMD EPYC).", "relaxation of the likeliest forms by B3LYP-D4 in C-PCM water, in PySCF, 2 runs (3 to 7 atoms): 17 to 64 s each on 4 vCPUs (AMD EPYC).", "vibrations by B3LYP-D4 in C-PCM water, in PySCF, 2 runs (3 to 7 atoms): 5 to 63 s each on 4 vCPUs (AMD EPYC).", "def2-TZVPD single points in PySCF, in four functionals in SMD water, and in ωB97M-V also in C-PCM and a vacuum, 11 runs (3 to 25 atoms): 11 to 889 s each on 4 vCPUs (AMD EPYC, Intel Xeon).", "vibrations by B3LYP-D4 in C-PCM water, in PySCF, 5 runs (19 to 25 atoms): 238 to 1,252 s each on 16 vCPUs (AMD EPYC, Intel Xeon).", "a search of outer waters by a learned potential (OrbMol-v2, with a cheap continuum), 9 runs (43 to 61 atoms): 372 to 1,401 s each on 32 vCPUs (AMD EPYC, Intel Xeon).", "relaxation with outer waters by B3LYP-D4 in C-PCM water, in PySCF, 9 runs (43 to 61 atoms): 437 to 1,437 s each on 16 vCPUs (AMD EPYC, Intel Xeon).", "def2-TZVPD single points in PySCF, in three functionals in SMD water, 5 runs (43 to 55 atoms): 531 to 1,727 s each on 16 vCPUs (AMD EPYC).", "def2-TZVPD single points in PySCF, in three functionals in SMD water, 4 runs (56 to 61 atoms): 804 to 1,018 s each on 32 vCPUs (AMD EPYC, Intel Xeon).", "vibrations with outer waters by B3LYP-D4 in C-PCM water, in PySCF, 10 runs (43 to 56 atoms): 1,373 to 2,172 s each on 32 vCPUs (AMD EPYC, Intel Xeon)."]}